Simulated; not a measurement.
{"formula": "Li2Pt3Sb2", "space_group": "R3m", "property": "Bader charges", "method": {"name": "r²SCAN, with Bader's analysis of the density", "program": "our DFT code", "known_error": "In our tests on over 100 crystals, our DFT code's and VASP's mean charges of an element differed by 0.01 e in the median, and by about 0.3 e at most, in perchlorates, where our DFT code's match a calculation with all the electrons."}, "notes": ["Sites are numbered by element in the order of the structure's list, and are given only where an element's atoms differ by 0.05 e or more.", "A Bader charge is not an oxidation state: in a salt it's usually smaller, and in an alloy it also counts how the atoms share the space.", "Our own script averages the atoms' charges, and gives any maximum of the density on a bond between two like atoms of a non-metal or metalloid to those atoms.", "Electrons between the atoms, as in an electride, count as an atom's unless the density has a maximum there.", "The values leave out spin–orbit coupling."], "structure": {"cell": {"a": 4.415, "c": 21.539}, "sites": [["Li", "3a", 0, 0, 0], ["Li", "3a", 0, 0, 0.4864], ["Pt", "3a", 0, 0, 0.123], ["Pt", "3a", 0, 0, 0.6179], ["Pt", "3a", 0, 0, 0.8684], ["Sb", "3a", 0, 0, 0.2493], ["Sb", "3a", 0, 0, 0.7417]], "relaxed_in": "r²SCAN", "starting_structure": "a calculated one from the Open Quantum Materials Database"}, "values": {"mean_charges_e": {"Li": 0.87, "Pt": -0.96, "Sb": 0.57}, "charges_of_unlike_sites_e": {"Pt1": -1.11, "Pt2": -1.02, "Pt3": -0.75, "Sb1": 0.7, "Sb2": 0.45}, "mean_basin_volumes_Å3": {"Li": 3.3, "Pt": 23.7, "Sb": 21.8}}, "ground_state": {"method": "r²SCAN", "program": "our DFT code", "energy_above_hull_meV_per_atom": 57, "magnetic_order": "none"}, "run_times": {"this_property": ["Our DFT code, r²SCAN single point with Bader charges (7 atoms, 864 k-points): 44 s on 4 vCPUs (Intel Xeon)."]}}